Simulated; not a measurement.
{"step": "Ru(CH3)* + H* → Ru* + CH4*", "face": "Ru(0001)", "about": "Part of a network of reactions for the thermal atomic layer deposition of Ru on itself. The slab was cut from the crystal at rev-vdW-DF2's lattice (a = 2.711, c = 4.276 Å), and is 6.4 Å thick, with its lowest 50% of atoms held. In rev-vdW-DF2's tests of this slab with Cl, CO and an adatom, a finer k-mesh than the energies' moved an energy of adsorption by up to 0.01 eV (0.5%), a wider cell (where the site was the same) by 0.01 eV (0.6%), and more held layers by 0.07 eV (3.3%), where the percentages are of those energies' mean size.", "method": "Plane-wave PAW DFT in our DFT code. rev-vdW-DF2 made the structures and vibrations, from starts that learned potentials proposed, and r²SCAN+rVV10, optB88-vdW and RPBE are single points on those structures. optB88-vdW is close kin to rev-vdW-DF2, so their agreement shows little, and RPBE has no dispersion, so it binds large fragments too weakly. A star marks what is adsorbed. Each fragment is alone in its cell on a clean face, where a film that grows is crowded and rough. Energies are electronic, with no zero-point energy unless they say so. The slab is Ru64, with its lowest 32 atoms held, in a cell of 1.02 nm² by 25 Å, with a dipole correction. Its k-mesh is 2×2 shifted for structures and 3×3 shifted for energies, which are extrapolated from a Gaussian smearing of 0.2 eV. Each energy had a search for lower electronic states. rev-vdW-DF2's also tested for a magnet, and the other methods have spin only where it found one. Wavenumbers are with the slab held still, so by the reduced mass the stretch of a bond to one of its atoms is too low, by up to about half where that atom is much the lighter. Reactants and products are each at their lowest found, and apart, from runs that aren't among those timed here. Atoms count as bonded within 1.22 times the sum of their covalent radii plus 0.1 Å, and hollows of different stacking aren't told apart.", "search": "The learned potential PET-MAD began 18 scans and 40 guesses with the bonds half made, and refined the lowest, which it also tried at 24 other places. Another learned potential climbed from 32 copies of the lowest tops. DFT tried 1 of the lowest paths, and a lower one may exist. Moves between sites and conformers are taken to be faster than the step. One calculator jumped between all these structures, which is the likely cause of any warning on its trajectory's energy.", "known_errors": ["Against 15 barriers of small molecules on Ru, Rh, Ir and NiAl, derived from measurements (three are those of functionals that match molecular beams, one of them RPBE), the mean absolute error was 0.41 eV (46% of the mean size) in rev-vdW-DF2, 0.50 (55%) in r²SCAN+rVV10, 0.35 (39%) in optB88-vdW and 0.16 (18%) in RPBE. On average rev-vdW-DF2 put the 7 from the gas 0.56 eV (77%) too low, the 5 splittings on the surface 0.29 eV (31%) too low and the 3 recombinations 0.28 eV (22%) too high. In rev-vdW-DF2, 29 differences between them of over 0.2 eV (0.87 on average) were 58% off, and 86% had the right sign. So rev-vdW-DF2 missed our pass mark (0.2 eV and 25%, with differences under 50% off and 85% right in sign). RPBE met it. Trends between faces are barely tested. No measured case had a halogen, a precursor or a large ligand, or was on Mo or a silicide.", "In all 26 whole reactions that were checked against tabulated enthalpies (of metal halides, carbonyls and RuO₄), all four methods put the way from the gaseous precursor to the film too far uphill, by a mean 1.6 to 1.9 eV a molecule (47% to 57% of the mean size). Their spread doesn't show this error, and how it's shared among the steps is unknown.", "A random 162 steps were searched again on PET-MAD alone, about three times as hard and from another seed. In rev-vdW-DF2 its top was over 0.1 eV lower (about 14% of a typical barrier) in 24, and that much higher in 11. Only 10 of the lower ones were converged saddles that lead to the products, and those were at most 0.5 eV lower.", "As a test of the program alone, VASP made r²SCAN+rVV10 single points on the same structures for 1099 steps of smaller fragments without spin. Its barriers differed from our DFT code's by a mean 0.004 eV (0.6% of their mean size), and by at most 0.03."], "outcome": "On the lowest proposed path DFT couldn't converge this step's saddle, so the barrier is only an estimate, which may be too high or too low. The top is no stationary point: DFT relaxed it with its reacting coordinates held where PET-MAD's path was highest, and with springs on any other bond within the adsorbate that was about to part. ", "reaction_energy_eV": {"rev-vdW-DF2": 0.42, "r²SCAN+rVV10": 0.54, "optB88-vdW": 0.33, "RPBE": 0.26, "range": "0.28 eV, 72% of their mean size (0.21 eV without RPBE)", "signs": "agree"}, "in_rev-vdW-DF2": {"apart": {"Ru(CH3)*": "Ru to 3 Ru", "H*": "H to 3 Ru", "Ru*": "Ru to 3 Ru", "CH4*": "no bond to the slab"}, "at_the_top": {"bonds_to_the_slab_Å": {"Ru1–Ru(s)": [2.4, 2.42, 2.44]}, "own_bonds_Å": {"Ru1–C2": 2.17, "C2–H3": 1.1, "C2–H4": 1.09, "C2–H5": 1.1, "Ru1–H6": 1.66}, "bader_charge_e": 0.02, "bader_charges_e": {"Ru1": 0.12, "C2": -0.24, "H3": 0.04, "H4": 0.04, "H5": 0.04, "H6": 0.01}, "work_function_eV": {"clean": 5.3, "with_it": 4.63}, "d_band_centre_of_the_bonded_atoms_when_clean_eV": -1.46, "largest_move_of_a_slab_atom_Å": 0.16, "wavenumbers_cm-1": "936i 31 76 117 126 157 186 390 429 785 799 1168 1362 1391 1857 2895 2978 3044", "structure_Å": "Ru1 0.00 0.00 1.77; C2 0.11 0.88 3.75; H3 1.04 0.36 4.05; H4 0.16 1.92 4.09; H5 -0.78 0.40 4.19; H6 0.06 1.55 2.36; Ru(s) 1.45 -0.81 0.04; Ru(s) -0.01 1.75 0.07; Ru(s) -1.49 -0.81 0.04"}}, "run_times": ["a search for a fragment's poses with the learned potential PET-MAD (69 atoms): 164 s on 16 vCPUs (AMD EPYC).", "a search for a step's saddles with the learned potential PET-MAD (70 atoms): 793 s on 16 vCPUs (AMD EPYC).", "rev-vdW-DF2 search for a saddle and its ends in our DFT code, with the learned potential PET-MAD choosing the steps (70 atoms): 1,092 s on 16 vCPUs (Intel Xeon).", "rev-vdW-DF2 relaxation of a slab in our DFT code (64 atoms): 29 s on 16 vCPUs (AMD EPYC).", "rev-vdW-DF2 single point on a slab in our DFT code, with a search for lower electronic states, 3 runs (64 to 70 atoms): 18 to 319 s each on 16 vCPUs (AMD EPYC).", "r²SCAN+rVV10 single point on a slab in our DFT code, with a search for lower electronic states, 2 runs (64 to 70 atoms): 115 to 139 s each on 16 vCPUs (AMD EPYC).", "optB88-vdW single point on a slab in our DFT code, with a search for lower electronic states, 2 runs (64 to 70 atoms): 35 to 67 s each on 16 vCPUs (AMD EPYC).", "RPBE single point on a slab in our DFT code, with a search for lower electronic states, 2 runs (64 to 70 atoms): 31 to 46 s each on 16 vCPUs (AMD EPYC).", "searches for saddles and their ends with a learned potential, and not DFT (70 atoms): 19 s on one shared H100.", "rev-vdW-DF2 force constants of an adsorbate by finite differences in our DFT code (70 atoms): 624 s on 16 vCPUs (AMD EPYC)."]}